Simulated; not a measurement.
{"material": "amorphous Ta₀.₆Ti₀.₄O₂.₃ on InGaAs₂", "family": "amorphous insulators on silicon, germanium and other cubic channels", "design": {"channel": "InGaAs2", "host": "Ta", "guest": "Ti", "share": 0.4, "nitrogen": 0}, "what": "one periodic stack of amorphous Ta₀.₆Ti₀.₄O₂.₃ and InGaAs₂(001), with two interfaces", "formula": "Ga24In24Ta24Ti16As40O104", "method": "A stack is periodic, with two abrupt interfaces on InGaAs₂(001), and has no native oxide, interlayer, hydrogen or fixed charge. Both of the channel's faces end in Ga and In. The insulator has just enough extra anions to take the electrons of the faces' cut bonds. The channel is an unstrained, ordered cell of eight atoms, and not a random alloy. The insulator was melted and quenched between the faces by the learned potential PET-MAD, with every mass set to 25 u, under restraints that keep the channel whole, its back bonds free of anions, the anions apart and the film unpolarised. Then r²SCAN relaxed it for up to about eight steps at one k-point, with the channel's inner planes held, and lined up the two sides by the potentials at their atoms. The insulator's edges are medians over 6 cells of the glass alone, which PET-MAD quenched and r²SCAN relaxed. They are from PBE0 with 1/ε∞ of exact exchange, in one snapshot of PET-MAD's zero-point and 300 K vibrations. The channel's edges are HSE06's at r²SCAN's lattice, with the valence edge raised as spin–orbit coupling raises r²SCAN's. The code is our DFT code, but for the channel's lattice and spin–orbit shift and the glass's ε∞, which are VASP's.", "check_against_measurements": {"summary": "This method failed its check, against internal photoemission from one group on 12 channels and photoemission from seven groups on silicon. Between channels, a change in the insulator's conduction edge over the channel's valence edge was 0.68 eV off (root mean square), where 0.5 was allowed and predicting no change gives 0.70. A change of insulator was 0.69 eV off for electrons, against 0.64, and 0.87 for holes, against 0.92. Without silica, both were about twice as far off as predicting no change. Against internal photoemission, the conduction edges of insulators other than silica lay 0.5 eV too low on silicon, on average, and 0.5 eV too high on germanium. Barriers for holes were 0.7 eV too high on average, and Al₂O₃'s and HfO₂'s on silicon 0.9 to 2.3 eV too high. Nine of the alloy channels weren't compared, SiGe among them. The channel's gap, which the barrier for electrons subtracts, is unchecked, as are the density, the permittivity and the bonds.", "properties": {}}, "caveats": ["The potential feels no long-range field, and it sets where the ions near the interface end up, and so the interface's dipole. Melting eight pairs again in r²SCAN moved their mean barriers by up to 0.7 eV, and the standard errors leave that out.", "A stack has a gap if r²SCAN gives it over 0.3 eV at its one k-point. The others are averaged in, and the mean is unsound if they are the majority.", "By our own rule, a cell is partly crystallised if its cations' strongest Bragg peak is over half a perfect crystal's. Glassy ones have 0.15 to 0.4 of it, and some lie between.", "The hybrid's gaps of these glasses can miss those of real films by about 2 eV either way. Silica's is 9.9 eV against a measured 8.9 (Afanas'ev and Stesmans, 2000)."], "this_stack": {"electron_barrier_ev": 1.664, "hole_barrier_ev": 3.118, "r2scan_gap_at_one_k_point_ev": 1.452}, "mean_of_all_stacks": {"electron_barrier_ev": 1.822, "hole_barrier_ev": 2.96, "percent_with_a_gap": 100.0}, "partly_crystallised": false, "strongest_bragg_peak_of_the_cations": 0.392, "mean_atom_of_the_channel_faces": {"bonds_to_insulator_anions": 2.188, "bonds_to_insulator_cations": 0.188, "bonds_along_the_face": 0.0, "share_with_under_four_bonds": 0.0}, "largest_force_left_ev_angstrom": 0.161, "quench_ps": 13.8, "structure_from_learned_potential": {"lattice_angstrom": [[11.782, 0.0, 0.0], [0.0, 11.782, 0.0], [0.0, 0.0, 32.577]], "sites_fractional": [["Ga", 0.9667, 0.0111, 0.4472], ["In", 0.2697, 0.267, 0.4488], ["Ga", 0.9761, 0.485, 0.4609], ["In", 0.2784, 0.787, 0.4535], ["Ga", 0.4755, 0.0028, 0.4548], ["In", 0.775, 0.2831, 0.4435], ["Ga", 0.4798, 0.4947, 0.4448], ["In", 0.775, 0.7637, 0.4522], ["As", 0.111, 0.3801, 0.4104], ["As", 0.3833, 0.1274, 0.4039], ["As", 0.1084, 0.8811, 0.4116], ["As", 0.3781, 0.6365, 0.4054], ["As", 0.6108, 0.3787, 0.4043], ["As", 0.8734, 0.1327, 0.3972], ["As", 0.6123, 0.8763, 0.4121], ["As", 0.8873, 0.6196, 0.4083], ["Ga", 0.0061, 0.2548, 0.3609], ["In", 0.2438, 0.998, 0.3623], ["Ga", 0.0014, 0.7505, 0.3635], ["In", 0.2455, 0.4996, 0.3625], ["Ga", 0.5002, 0.2489, 0.3601], ["In", 0.7393, 0.9915, 0.3608], ["Ga", 0.5048, 0.7535, 0.3625], ["In", 0.751, 0.505, 0.3608], ["As", 0.1151, 0.125, 0.3164], ["As", 0.385, 0.375, 0.3164], ["As", 0.1151, 0.625, 0.3164], ["As", 0.385, 0.875, 0.3164], ["As", 0.6151, 0.125, 0.3164], ["As", 0.885, 0.375, 0.3164], ["As", 0.6151, 0.625, 0.3164], ["As", 0.885, 0.875, 0.3164], ["Ga", 0.0, 0.0, 0.2712], ["In", 0.25, 0.25, 0.2712], ["Ga", 0.0, 0.5, 0.2712], ["In", 0.25, 0.75, 0.2712], ["Ga", 0.5, 0.0, 0.2712], ["In", 0.75, 0.25, 0.2712], ["Ga", 0.5, 0.5, 0.2712], ["In", 0.75, 0.75, 0.2712], ["As", 0.1151, 0.375, 0.226], ["As", 0.385, 0.125, 0.226], ["As", 0.1151, 0.875, 0.226], ["As", 0.385, 0.625, 0.226], ["As", 0.6151, 0.375, 0.226], ["As", 0.885, 0.125, 0.226], ["As", 0.6151, 0.875, 0.226], ["As", 0.885, 0.625, 0.226], ["Ga", 0.0, 0.25, 0.1808], ["In", 0.25, 0.0, 0.1808], ["Ga", 0.0, 0.75, 0.1808], ["In", 0.25, 0.5, 0.1808], ["Ga", 0.5, 0.25, 0.1808], ["In", 0.75, 0.0, 0.1808], ["Ga", 0.5, 0.75, 0.1808], ["In", 0.75, 0.5, 0.1808], ["As", 0.1151, 0.125, 0.1356], ["As", 0.385, 0.375, 0.1356], ["As", 0.1151, 0.625, 0.1356], ["As", 0.385, 0.875, 0.1356], ["As", 0.6151, 0.125, 0.1356], ["As", 0.885, 0.375, 0.1356], ["As", 0.6151, 0.625, 0.1356], ["As", 0.885, 0.875, 0.1356], ["Ga", 0.9997, 0.0021, 0.0917], ["In", 0.2502, 0.2525, 0.0888], ["Ga", 0.9969, 0.5065, 0.0897], ["In", 0.2559, 0.7429, 0.0895], ["Ga", 0.5047, 0.9946, 0.0921], ["In", 0.7463, 0.2529, 0.0909], ["Ga", 0.4882, 0.504, 0.0876], ["In", 0.7515, 0.7493, 0.0919], ["As", 0.1183, 0.3899, 0.0428], ["As", 0.3859, 0.1128, 0.0479], ["As", 0.1071, 0.8686, 0.05], ["As", 0.3708, 0.62, 0.0371], ["As", 0.6085, 0.3734, 0.0461], ["As", 0.8818, 0.1254, 0.0462], ["As", 0.6146, 0.8675, 0.0474], ["As", 0.8775, 0.6275, 0.0451], ["Ga", 0.9684, 0.2836, 0.0094], ["In", 0.2517, 0.9798, 0.0078], ["Ga", 0.9846, 0.7644, 0.0017], ["In", 0.1852, 0.5363, 0.9839], ["Ga", 0.5169, 0.2231, 0.0065], ["In", 0.7554, 0.9849, 0.0042], ["Ga", 0.5254, 0.7224, 0.9989], ["In", 0.7276, 0.5108, 0.0007], ["O", 0.4737, 0.3352, 0.7205], ["O", 0.6664, 0.4057, 0.8396], ["O", 0.9805, 0.7996, 0.9067], ["Ti", 0.2071, 0.1451, 0.707], ["Ti", 0.2997, 0.938, 0.6625], ["O", 0.9571, 0.1709, 0.6286], ["O", 0.0006, 0.2721, 0.5572], ["O", 0.8577, 0.4725, 0.8069], ["O", 0.5412, 0.1082, 0.5832], ["Ti", 0.9382, 0.1776, 0.7556], ["O", 0.4455, 0.0807, 0.8042], ["O", 0.8906, 0.3684, 0.4795], ["O", 0.0103, 0.9685, 0.6084], ["O", 0.6226, 0.2121, 0.8984], ["O", 0.0207, 0.5603, 0.756], ["O", 0.1929, 0.568, 0.5838], ["O", 0.061, 0.4795, 0.9303], ["Ta", 0.1036, 0.1535, 0.933], ["Ta", 0.5265, 0.8262, 0.7106], ["O", 0.0153, 0.3218, 0.7599], ["Ti", 0.7259, 0.3458, 0.792], ["Ti", 0.8992, 0.1857, 0.5225], ["O", 0.235, 0.8561, 0.6181], ["O", 0.404, 0.3223, 0.7976], ["O", 0.9836, 0.1353, 0.482], ["O", 0.2562, 0.9679, 0.7176], ["Ta", 0.7954, 0.9033, 0.5319], ["O", 0.1889, 0.079, 0.8909], ["O", 0.6685, 0.9876, 0.5243], ["Ta", 0.353, 0.332, 0.9181], ["Ti", 0.5529, 0.9674, 0.8227], ["Ti", 0.3288, 0.9781, 0.7678], ["O", 0.6373, 0.9004, 0.682], ["O", 0.7846, 0.6372, 0.7599], ["O", 0.9841, 0.2599, 0.951], ["Ti", 0.3875, 0.8835, 0.9264], ["O", 0.3762, 0.9083, 0.4774], ["O", 0.9727, 0.6297, 0.8479], ["O", 0.4336, 0.5164, 0.5759], ["O", 0.1736, 0.6373, 0.8885], ["O", 0.351, 0.4592, 0.6523], ["O", 0.3771, 0.2136, 0.8804], ["O", 0.9035, 0.0394, 0.5459], ["Ti", 0.3138, 0.588, 0.8896], ["O", 0.9981, 0.696, 0.6348], ["Ta", 0.1197, 0.6252, 0.5328], ["O", 0.8778, 0.4043, 0.9895], ["Ti", 0.539, 0.1236, 0.639], ["O", 0.6241, 0.2352, 0.7835], ["O", 0.0685, 0.7612, 0.5603], ["O", 0.6895, 0.9918, 0.8038], ["O", 0.2272, 0.4428, 0.7623], ["Ta", 0.618, 0.1502, 0.534], ["O", 0.2294, 0.0268, 0.8045], ["O", 0.4912, 0.9204, 0.7539], ["Ta", 0.4736, 0.2239, 0.7619], ["Ti", 0.2943, 0.0916, 0.8509], ["O", 0.0769, 0.8824, 0.6741], ["O", 0.5876, 0.1186, 0.7081], ["O", 0.0721, 0.6734, 0.9668], ["Ti", 0.2982, 0.4666, 0.6004], ["O", 0.3424, 0.1453, 0.7391], ["O", 0.3772, 0.7355, 0.8971], ["O", 0.5346, 0.8074, 0.8241], ["O", 0.6243, 0.1262, 0.9822], ["O", 0.2629, 0.8879, 0.9551], ["O", 0.4149, 0.032, 0.651], ["O", 0.3091, 0.499, 0.9395], ["O", 0.9735, 0.0523, 0.9163], ["Ta", 0.9143, 0.415, 0.9306], ["Ta", 0.1554, 0.3173, 0.5427], ["O", 0.9879, 0.3785, 0.6743], ["O", 0.7947, 0.9078, 0.5908], ["O", 0.4383, 0.2821, 0.9626], ["O", 0.9114, 0.3439, 0.8777], ["O", 0.2109, 0.2264, 0.8253], ["Ta", 0.0168, 0.6433, 0.9049], ["O", 0.8191, 0.1666, 0.7236], ["O", 0.9975, 0.6066, 0.4965], ["Ta", 0.884, 0.9268, 0.9147], ["O", 0.2041, 0.2815, 0.9312], ["O", 0.1123, 0.5428, 0.6838], ["O", 0.8729, 0.9123, 0.476], ["O", 0.7509, 0.1924, 0.4979], ["O", 0.3127, 0.8284, 0.7885], ["O", 0.9451, 0.0512, 0.7904], ["O", 0.6009, 0.5004, 0.6745], ["Ta", 0.7259, 0.0402, 0.7008], ["O", 0.8388, 0.9239, 0.8591], ["O", 0.1315, 0.4513, 0.5159], ["O", 0.699, 0.4308, 0.7457], ["Ta", 0.5943, 0.0717, 0.9254], ["Ti", 0.0279, 0.0221, 0.6669], ["Ta", 0.9204, 0.6269, 0.7915], ["Ti", 0.0102, 0.3187, 0.6213], ["O", 0.053, 0.1116, 0.7182], ["O", 0.5669, 0.3109, 0.5384], ["O", 0.3821, 0.3908, 0.4757], ["O", 0.0959, 0.4242, 0.8289], ["O", 0.8294, 0.5714, 0.6805], ["O", 0.5915, 0.9891, 0.8756], ["O", 0.3659, 0.9337, 0.8637], ["O", 0.9558, 0.4662, 0.6054], ["O", 0.699, 0.0873, 0.641], ["Ta", 0.8417, 0.061, 0.6064], ["O", 0.2334, 0.6801, 0.5018], ["O", 0.8897, 0.8708, 0.9749], ["O", 0.7333, 0.4135, 0.9325], ["O", 0.7554, 0.7583, 0.5158], ["O", 0.3, 0.4297, 0.8672], ["O", 0.8694, 0.0049, 0.667], ["Ta", 0.0801, 0.8267, 0.6145], ["O", 0.5202, 0.1166, 0.4909], ["O", 0.8755, 0.5729, 0.9212], ["O", 0.3556, 0.6198, 0.8335], ["O", 0.2027, 0.2141, 0.5049], ["O", 0.4933, 0.4341, 0.9022], ["Ta", 0.4612, 0.4237, 0.5293], ["Ta", 0.9712, 0.5481, 0.6543], ["Ti", 0.485, 0.3989, 0.6705], ["O", 0.5374, 0.5293, 0.4965], ["O", 0.1389, 0.0994, 0.9825], ["Ta", 0.2505, 0.3723, 0.8166], ["O", 0.5126, 0.2741, 0.6397], ["O", 0.4931, 0.8281, 0.9597], ["O", 0.5859, 0.6821, 0.7238], ["O", 0.1597, 0.3384, 0.606], ["Ta", 0.8429, 0.9339, 0.7976], ["O", 0.1884, 0.0814, 0.6568], ["Ta", 0.1084, 0.4238, 0.7253], ["Ti", 0.9572, 0.3665, 0.824], ["O", 0.1876, 0.2974, 0.7012], ["O", 0.4453, 0.0377, 0.9356], ["Ta", 0.6302, 0.3696, 0.8931], ["O", 0.6264, 0.6285, 0.9763], ["Ta", 0.3845, 0.777, 0.8361], ["O", 0.7366, 0.9842, 0.9373], ["O", 0.3171, 0.3547, 0.5562], ["O", 0.3954, 0.8165, 0.6796], ["Ta", 0.7003, 0.5652, 0.7159], ["O", 0.8524, 0.2531, 0.8012], ["O", 0.7903, 0.9389, 0.7411], ["O", 0.9183, 0.7928, 0.7918], ["O", 0.7661, 0.1729, 0.5733]]}, "structure_after_r2scan": {"lattice_angstrom": [[11.782, 0.0, 0.0], [0.0, 11.782, 0.0], [0.0, 0.0, 32.577]], "sites_fractional": [["Ga", 0.9775, 0.0072, 0.4447], ["In", 0.2777, 0.2664, 0.4497], ["Ga", 0.9846, 0.4798, 0.4596], ["In", 0.286, 0.7869, 0.4543], ["Ga", 0.4822, 0.0012, 0.4516], ["In", 0.7781, 0.2809, 0.444], ["Ga", 0.4855, 0.4948, 0.4437], ["In", 0.7793, 0.7644, 0.4521], ["As", 0.1167, 0.3763, 0.4106], ["As", 0.3847, 0.127, 0.4028], ["As", 0.1139, 0.8747, 0.4113], ["As", 0.3816, 0.6362, 0.4055], ["As", 0.6135, 0.3748, 0.4044], ["As", 0.8771, 0.1314, 0.3976], ["As", 0.6163, 0.873, 0.4116], ["As", 0.8906, 0.6183, 0.409], ["Ga", 0.0071, 0.2546, 0.3606], ["In", 0.244, 0.9973, 0.362], ["Ga", 0.0021, 0.7494, 0.3629], ["In", 0.2471, 0.5006, 0.3625], ["Ga", 0.5002, 0.2482, 0.3593], ["In", 0.7407, 0.9926, 0.3608], ["Ga", 0.506, 0.7534, 0.3617], ["In", 0.7516, 0.505, 0.3611], ["As", 0.1151, 0.125, 0.3164], ["As", 0.385, 0.375, 0.3164], ["As", 0.1151, 0.625, 0.3164], ["As", 0.385, 0.875, 0.3164], ["As", 0.6151, 0.125, 0.3164], ["As", 0.885, 0.375, 0.3164], ["As", 0.6151, 0.625, 0.3164], ["As", 0.885, 0.875, 0.3164], ["Ga", 0.0, 0.0, 0.2712], ["In", 0.25, 0.25, 0.2712], ["Ga", 0.0, 0.5, 0.2712], ["In", 0.25, 0.75, 0.2712], ["Ga", 0.5, 0.0, 0.2712], ["In", 0.75, 0.25, 0.2712], ["Ga", 0.5, 0.5, 0.2712], ["In", 0.75, 0.75, 0.2712], ["As", 0.1151, 0.375, 0.226], ["As", 0.385, 0.125, 0.226], ["As", 0.1151, 0.875, 0.226], ["As", 0.385, 0.625, 0.226], ["As", 0.6151, 0.375, 0.226], ["As", 0.885, 0.125, 0.226], ["As", 0.6151, 0.875, 0.226], ["As", 0.885, 0.625, 0.226], ["Ga", 0.0, 0.25, 0.1808], ["In", 0.25, 0.0, 0.1808], ["Ga", 0.0, 0.75, 0.1808], ["In", 0.25, 0.5, 0.1808], ["Ga", 0.5, 0.25, 0.1808], ["In", 0.75, 0.0, 0.1808], ["Ga", 0.5, 0.75, 0.1808], ["In", 0.75, 0.5, 0.1808], ["As", 0.1151, 0.125, 0.1356], ["As", 0.385, 0.375, 0.1356], ["As", 0.1151, 0.625, 0.1356], ["As", 0.385, 0.875, 0.1356], ["As", 0.6151, 0.125, 0.1356], ["As", 0.885, 0.375, 0.1356], ["As", 0.6151, 0.625, 0.1356], ["As", 0.885, 0.875, 0.1356], ["Ga", 0.0012, 0.9999, 0.0919], ["In", 0.254, 0.2484, 0.089], ["Ga", 1.0, 0.5032, 0.0899], ["In", 0.2592, 0.7388, 0.0896], ["Ga", 0.5065, 0.9928, 0.0923], ["In", 0.7497, 0.2491, 0.0909], ["Ga", 0.4908, 0.5001, 0.0874], ["In", 0.7541, 0.7467, 0.0917], ["As", 0.123, 0.3858, 0.044], ["As", 0.3897, 0.1096, 0.0474], ["As", 0.1077, 0.8632, 0.0511], ["As", 0.3732, 0.6142, 0.0368], ["As", 0.6108, 0.3677, 0.0457], ["As", 0.8835, 0.1192, 0.0458], ["As", 0.6157, 0.8649, 0.0476], ["As", 0.8812, 0.6228, 0.0452], ["Ga", 0.9741, 0.2774, 0.0114], ["In", 0.2542, 0.9732, 0.0096], ["Ga", 0.9888, 0.7586, 0.0019], ["In", 0.1902, 0.5285, 0.9845], ["Ga", 0.5249, 0.2138, 0.0056], ["In", 0.7576, 0.978, 0.0032], ["Ga", 0.5311, 0.7174, 0.0003], ["In", 0.7324, 0.5048, 0.0012], ["O", 0.4949, 0.3079, 0.7194], ["O", 0.684, 0.4026, 0.8416], ["O", 0.9885, 0.7913, 0.9081], ["Ti", 0.2208, 0.1299, 0.7065], ["Ti", 0.3203, 0.9249, 0.6618], ["O", 0.9628, 0.1663, 0.625], ["O", 0.0197, 0.2685, 0.5549], ["O", 0.876, 0.4578, 0.808], ["O", 0.5309, 0.0941, 0.5737], ["Ti", 0.9529, 0.1664, 0.756], ["O", 0.4606, 0.0569, 0.8017], ["O", 0.9035, 0.3589, 0.4791], ["O", 0.0237, 0.9591, 0.6074], ["O", 0.6297, 0.2052, 0.8984], ["O", 0.0362, 0.5446, 0.7556], ["O", 0.2128, 0.5604, 0.5842], ["O", 0.067, 0.473, 0.9325], ["Ta", 0.1047, 0.1462, 0.9345], ["Ta", 0.5429, 0.8048, 0.7104], ["O", 0.03, 0.3084, 0.7579], ["Ti", 0.7409, 0.3319, 0.7952], ["Ti", 0.9259, 0.187, 0.5176], ["O", 0.2447, 0.8443, 0.6201], ["O", 0.4166, 0.2991, 0.7965], ["O", 0.011, 0.1272, 0.4801], ["O", 0.2728, 0.948, 0.7155], ["Ta", 0.807, 0.9042, 0.5309], ["O", 0.1851, 0.0712, 0.8904], ["O", 0.6779, 0.9832, 0.5214], ["Ta", 0.3578, 0.3203, 0.9181], ["Ti", 0.5702, 0.9467, 0.8197], ["Ti", 0.3409, 0.962, 0.7677], ["O", 0.6564, 0.8864, 0.6866], ["O", 0.8002, 0.6203, 0.761], ["O", 0.9888, 0.2529, 0.9531], ["Ti", 0.3889, 0.8726, 0.9276], ["O", 0.383, 0.9108, 0.4767], ["O", 0.984, 0.6184, 0.8488], ["O", 0.4552, 0.5162, 0.5752], ["O", 0.1811, 0.627, 0.8896], ["O", 0.3736, 0.4482, 0.653], ["O", 0.3775, 0.1986, 0.88], ["O", 0.9077, 0.0493, 0.5466], ["Ti", 0.3204, 0.5741, 0.8904], ["O", 0.0122, 0.6842, 0.6362], ["Ta", 0.1355, 0.616, 0.5332], ["O", 0.885, 0.3988, 0.9912], ["Ti", 0.5454, 0.112, 0.6275], ["O", 0.6347, 0.225, 0.7918], ["O", 0.0788, 0.749, 0.5612], ["O", 0.7084, 0.9556, 0.801], ["O", 0.243, 0.4283, 0.763], ["Ta", 0.6286, 0.1463, 0.5298], ["O", 0.2408, 0.0126, 0.8032], ["O", 0.5014, 0.8898, 0.7548], ["Ta", 0.4962, 0.1961, 0.7613], ["Ti", 0.2936, 0.0788, 0.8524], ["O", 0.0755, 0.8726, 0.6745], ["O", 0.6075, 0.0965, 0.7261], ["O", 0.0781, 0.6676, 0.9677], ["Ti", 0.3246, 0.4652, 0.6007], ["O", 0.3565, 0.126, 0.7388], ["O", 0.3821, 0.7214, 0.8994], ["O", 0.5397, 0.792, 0.8284], ["O", 0.6306, 0.1165, 0.9807], ["O", 0.2654, 0.8816, 0.9566], ["O", 0.432, 0.0256, 0.65], ["O", 0.3134, 0.4842, 0.9398], ["O", 0.9742, 0.0445, 0.9192], ["Ta", 0.9196, 0.4086, 0.9324], ["Ta", 0.1781, 0.3114, 0.5439], ["O", 0.0055, 0.3653, 0.6733], ["O", 0.8032, 0.9082, 0.5899], ["O", 0.4443, 0.27, 0.9618], ["O", 0.9242, 0.3335, 0.8802], ["O", 0.2156, 0.2099, 0.8233], ["Ta", 0.0245, 0.6354, 0.9061], ["O", 0.8323, 0.1612, 0.7243], ["O", 0.0141, 0.5944, 0.4967], ["Ta", 0.8889, 0.917, 0.915], ["O", 0.2102, 0.2703, 0.9322], ["O", 0.1305, 0.5285, 0.6839], ["O", 0.8834, 0.9128, 0.4753], ["O", 0.77, 0.1878, 0.4991], ["O", 0.32, 0.8143, 0.7901], ["O", 0.9669, 0.041, 0.7915], ["O", 0.6231, 0.4744, 0.6747], ["Ta", 0.7392, 0.0296, 0.7041], ["O", 0.8561, 0.9156, 0.8581], ["O", 0.1546, 0.4441, 0.5165], ["O", 0.7154, 0.4123, 0.7477], ["Ta", 0.5997, 0.0619, 0.9235], ["Ti", 0.0374, 0.0127, 0.6653], ["Ta", 0.9374, 0.6102, 0.7917], ["Ti", 0.0254, 0.3102, 0.6201], ["O", 0.0661, 0.0992, 0.7173], ["O", 0.5825, 0.3074, 0.5352], ["O", 0.3919, 0.3912, 0.4761], ["O", 0.1119, 0.4081, 0.8287], ["O", 0.8465, 0.5531, 0.6817], ["O", 0.5991, 0.9869, 0.8719], ["O", 0.3598, 0.919, 0.8661], ["O", 0.9748, 0.4581, 0.605], ["O", 0.6939, 0.0761, 0.6452], ["Ta", 0.8412, 0.0613, 0.6065], ["O", 0.247, 0.6771, 0.5028], ["O", 0.8912, 0.8624, 0.9753], ["O", 0.7394, 0.4069, 0.9343], ["O", 0.768, 0.7585, 0.5159], ["O", 0.3101, 0.4155, 0.8669], ["O", 0.8766, 0.0068, 0.6653], ["Ta", 0.0898, 0.8167, 0.6151], ["O", 0.5392, 0.1183, 0.484], ["O", 0.8821, 0.5661, 0.9215], ["O", 0.3626, 0.6081, 0.835], ["O", 0.2249, 0.2067, 0.5066], ["O", 0.4999, 0.4224, 0.9022], ["Ta", 0.4786, 0.4233, 0.5279], ["Ta", 0.9887, 0.5361, 0.6551], ["Ti", 0.5042, 0.3786, 0.6706], ["O", 0.5511, 0.5292, 0.4943], ["O", 0.1417, 0.0912, 0.9836], ["Ta", 0.2702, 0.3521, 0.8157], ["O", 0.5258, 0.262, 0.6352], ["O", 0.4969, 0.8207, 0.9604], ["O", 0.6015, 0.6595, 0.7223], ["O", 0.176, 0.3246, 0.6063], ["Ta", 0.8687, 0.919, 0.7972], ["O", 0.2008, 0.0669, 0.6563], ["Ta", 0.1262, 0.4092, 0.7253], ["Ti", 0.9742, 0.3521, 0.8267], ["O", 0.2064, 0.2824, 0.7013], ["O", 0.4515, 0.0265, 0.9338], ["Ta", 0.6389, 0.3624, 0.8938], ["O", 0.6334, 0.626, 0.9773], ["Ta", 0.388, 0.7658, 0.8385], ["O", 0.7378, 0.9697, 0.9357], ["O", 0.3395, 0.3525, 0.5577], ["O", 0.4185, 0.8042, 0.6756], ["Ta", 0.7179, 0.5444, 0.7168], ["O", 0.8696, 0.2398, 0.8029], ["O", 0.8222, 0.9316, 0.7396], ["O", 0.9408, 0.7781, 0.7912], ["O", 0.7476, 0.1628, 0.5779]]}, "definitions": "The barrier for holes is the channel's valence edge less the insulator's, and that for electrons is the insulator's conduction edge less the channel's. By our own rule, the glass's valence edge passes over one filled level for every 20 anions, which in oxides usually puts it 0.2 to 0.7 eV under the highest, and with nitrogen can put it further. Its conduction edge passes over up to as many empty levels that are spread over fewer than ten atoms.", "run_times": ["r²SCAN and HSE06 on the channel's crystal in our DFT code (8 atoms): 279 s on 16 vCPUs (AMD EPYC).", "melt, quench and vibrations of the glass with PET-MAD, 6 runs (99 atoms): 1,526 to 2,087 s each on 4 vCPUs (AMD EPYC).", "r²SCAN relaxation of the glass in our DFT code, 6 runs (99 atoms): 142 to 1,364 s each on 16 vCPUs (AMD EPYC, Intel Xeon).", "levels of the glass in our DFT code, once with HSE06 and twice with dielectric-dependent PBE0, 6 runs (99 atoms): 264 to 452 s each on 16 vCPUs (AMD EPYC, Intel Xeon).", "melt and quench of the insulator on the channel with PET-MAD, 10 runs (232 atoms): 545 to 1,376 s each on 16 vCPUs (AMD EPYC, Intel Xeon).", "r²SCAN relaxation of the stack in our DFT code, 10 runs (232 atoms): 295 to 600 s each on 16 vCPUs (AMD EPYC, Intel Xeon)."]}